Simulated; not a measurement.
{"material": "amorphous Ta₅₃Nb₄₇ oxide", "nominal_atomic_percent": {"Nb": 13.43, "O": 71.43, "Ta": 15.14}, "how_its_cells_were_made": "The learned potential PET-MAD-S 1.6 cooled 6 melts of about 98 atoms (starting temperature 3800 to 4400 K) at 83 to 98 K/ps, with its pressure corrected to DFT's, to 45% of their starting temperature, and then to 300 K in a few ps. VASP, in r²SCAN+rVV10 without spin, then relaxed each glass's atoms and volume at 0 K. Springs kept the hot anions from pairing. So fast a quench leaves more disorder than a real glass has, and the composition may really crystallise or unmix.", "cell": "Number 4 of 6. One cell's values scatter about the glass's.", "atoms_in_the_cell": {"Nb": 13, "O": 70, "Ta": 15}, "structure": {"method": "A learned potential's quench, last relaxed in r²SCAN+rVV10 by our DFT code.", "cubic_cell_side_angstrom": 11.427, "positions_angstrom": {"Nb": [[10.54, 3.2, 5.44], [9.72, 0.56, 10.11], [3.17, 4.86, 5.77], [4.22, 11.2, 0.48], [7.89, 2.37, 3.89], [4.12, 8.13, 10.39], [1.59, 1.44, 7.12], [2.73, 11.02, 3.28], [7.28, 9.36, 9.41], [10.71, 2.9, 1.38], [4.83, 1.49, 5.75], [8.96, 8.09, 5.23], [6.31, 8.38, 1.63]], "O": [[7.73, 6.53, 5.19], [4.91, 5.67, 4.79], [1.14, 2.41, 8.61], [3.25, 0.73, 1.73], [4.13, 0.75, 4.24], [7.33, 9.0, 7.38], [1.0, 2.5, 5.75], [4.98, 7.49, 0.46], [10.29, 9.19, 1.04], [4.81, 8.54, 5.72], [8.96, 10.36, 9.55], [10.12, 1.58, 8.64], [8.12, 7.48, 9.27], [9.55, 2.65, 2.97], [9.56, 9.9, 5.75], [1.72, 4.81, 6.93], [9.27, 0.39, 0.96], [6.46, 4.61, 6.79], [7.01, 5.6, 0.3], [9.71, 7.91, 3.63], [8.03, 1.41, 10.32], [11.36, 6.61, 1.98], [6.18, 2.69, 4.9], [10.72, 2.57, 10.89], [5.44, 7.61, 3.11], [5.36, 8.45, 9.11], [9.47, 6.56, 11.41], [2.87, 6.82, 10.01], [1.41, 7.19, 7.9], [0.7, 9.28, 5.63], [2.67, 6.68, 2.93], [8.56, 3.69, 5.21], [5.78, 2.46, 8.45], [7.41, 9.89, 2.18], [2.71, 6.9, 5.59], [10.27, 7.38, 6.44], [3.41, 0.89, 6.9], [0.22, 1.35, 1.78], [0.4, 0.07, 6.94], [6.13, 3.0, 11.24], [6.18, 0.31, 0.49], [11.29, 11.26, 10.97], [7.87, 7.37, 1.92], [4.05, 5.73, 7.49], [3.55, 4.18, 9.32], [4.12, 3.31, 6.39], [7.09, 4.37, 3.11], [7.0, 2.12, 2.13], [2.43, 4.42, 4.13], [6.95, 9.03, 11.19], [8.88, 3.73, 0.81], [3.38, 9.79, 10.87], [3.18, 9.31, 3.87], [1.42, 0.13, 4.38], [10.09, 1.31, 5.27], [6.4, 11.05, 9.23], [0.49, 6.61, 4.54], [9.28, 4.55, 9.41], [10.57, 3.84, 7.18], [1.51, 10.27, 1.91], [0.69, 4.8, 9.5], [6.41, 5.26, 9.34], [11.22, 4.31, 4.18], [10.6, 10.77, 3.31], [4.86, 9.92, 1.72], [7.84, 0.51, 3.73], [7.33, 9.16, 4.67], [0.58, 4.14, 1.71], [6.02, 0.11, 6.22], [4.31, 0.97, 10.41]], "Ta": [[5.21, 4.35, 8.31], [10.96, 10.96, 5.17], [6.12, 1.44, 10.01], [10.84, 3.43, 9.08], [7.11, 3.94, 1.15], [6.25, 9.63, 6.05], [7.61, 0.23, 1.79], [3.86, 7.56, 4.17], [11.23, 10.87, 1.45], [1.07, 5.54, 3.14], [6.71, 4.99, 5.03], [9.78, 7.52, 1.58], [2.27, 5.53, 8.71], [0.75, 7.54, 6.18], [8.16, 5.89, 10.15]]}}, "density": {"method": "The volume that VASP's r²SCAN+rVV10 gave after the learned potential's quench.", "known_error": "It was 4% from the measured density (root mean square) in 45 oxide glasses and dense films.", "g_per_cm3": 5.61}, "thermal_conductivity": {"method": "Calculated by the harmonic theory of Allen and Feldman, in r²SCAN+rVV10 without spin, by our plane-wave PAW DFT code. That relaxed the cell's atoms again at its volume, to 0.003 eV/Å, and found its force constants by perturbation theory, at 500 eV and Γ. They were interpolated to 4×4×4 wavevectors, with the long-ranged forces of the Born charges. A mode's diffusivity sums its couplings to the others by the heat flux, and we gave that sum's delta function a Gaussian's standard deviation of 1.1 meV, which is four spacings of the lower half of the modes. The modes have Bose–Einstein statistics, and the structure is frozen at every temperature. Anharmonicity, the long free paths of sound waves, any electrons' heat and a film's interfaces are left out.", "known_error": "It usually reads low, and it failed its check on films. For about 55 bulk oxide glasses at room temperature, it gave a median 0.8 of the measured value, and 0.65 to 1.1 for eight in ten. About a quarter of those were measured as diffusivities, which we multiplied by our own heat capacities. For 19 oxide and nitride films the median was 0.8 too, but that range was 0.5 to 1.6, and it predicted the changes between one laboratory's films no better than assuming none. In–Zn and In–Ga–Zn oxides read 0.45 to 0.75, and no oxide of Hf or Zr could be checked. Other temperatures are nearly unchecked, and the cold values can be much lower still, as Si₃N₄'s was at 100 K.", "at_300_k_w_per_m_k": 0.589, "along_x_y_and_z_at_300_k_w_per_m_k": [0.608, 0.614, 0.546], "by_temperature_w_per_m_k": {"100 K": 0.314, "150 K": 0.42, "200 K": 0.495, "250 K": 0.549, "300 K": 0.589, "400 K": 0.642, "500 K": 0.672, "600 K": 0.692}}, "dielectric_response": {"method": "Perturbation theory in r²SCAN+rVV10 by our DFT code, on a shifted 2×2×2 mesh, with the ions' part from the harmonic modes at Γ. One soft mode can dominate that part in a cell.", "known_error": "These weren't themselves checked against measurements. In 356 oxide cells both constants were a median 2% above those of a method in VASP, whose static constant erred by about 25% against measured oxides. That one was 1.6 to 1.8 times too high for five of nine films with much La or Zr, and only 0.4 to 0.6 of the four highest measured constants, those of Nb₂O₅, SrTa₂O₆, LaLuO₃ and a bismuth borate.", "electronic_dielectric_constant": 4.13, "static_dielectric_constant": 18.7, "mean_born_charges_e": {"Nb": 5.86, "O": -2.46, "Ta": 6.39}}, "run_times": ["r²SCAN+rVV10 relaxation, perturbation theory with a field and Allen–Feldman sums in our DFT code (98 atoms): 536 s on 16 vCPUs (AMD EPYC)."]}